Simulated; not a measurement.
{"formula": "ZnF2·4H2O", "space_group": "Pca2_1", "property": "relaxed structure and formation energy", "method": {"name": "r²SCAN+rVV10", "program": "dft", "known_error": "On molecular and organic crystals with hydrogen in our tests, none with a Hubbard U, it put 14 formation energies 0.1 eV per atom below their measured enthalpies, and made volumes 5% too small, on average. Its competing phases and elements may have used any of our builds. Put on one zero, their energies agreed within 0.13 meV per atom in nine of ten, but about one magnetic run in fifty ended in another state."}, "notes": ["A learned potential took the relaxation's first steps, and DFT finished it. No distortion of lower symmetry was looked for, except any that an order of spins or orbitals brings, so the crystal may be unstable against one.", "The hull is built from a list of measured and predicted phases of these elements, in the same method. Most of those were relaxed by a learned potential and then loosely by DFT, which in a few left the potential's cell as it was.", "The formation energy leaves out zero-point energy, which matters with so much hydrogen.", "The cohesive energy is relative to free atoms, and not to free molecules.", "A label such as O1 counts that element's sites, in the structure's order.", "The formation energy is relative to hcp Zn, O₂ molecules, H₂ molecules and F₂ molecules.", "Our list of phases has no other structure of this formula, so none was compared.", "In a crystal of molecules, the gap in r²SCAN+rVV10 was typically 35 to 45% narrower than by G₀W₀ in our tests."], "values": {"formation_energy_eV_per_atom": -1.391, "energy_above_hull_meV_per_atom": 0, "cohesive_energy_eV_per_atom": 3.63, "band_gap_eV": 5.4, "gap_is_direct": false, "least_direct_gap_eV": 5.43, "density_g_per_cm3": 2.42, "volume_Å3_per_atom": 8.03, "magnetic_order": "none", "dimensions_of_bonding": 0, "is_polar": true, "nearest_neighbours_Å": {"O–H": 0.98, "H–F": 1.54, "Zn–F": 2.03}, "neighbours": {"Zn": "2 F at 2.03 and 2.04 Å and 4 O (2 at 2.07, 1 at 2.08 and 1 at 2.11 Å) [ZnF₂O₄ octahedron, angles 85 to 95°]", "O1, O2, O3 and O4": "2 H at 0.98 to 1.00 Å (104 to 107° apart) and 1 Zn at 2.07 to 2.11 Å", "H1, H2, H4, H5, H7 and H8": "1 O at 0.98 to 1.00 Å, facing 1 F at 1.54 to 1.69 Å (O–H···F 163 to 179°)", "H3 and H6": "1 O at 0.98 Å, facing 1 O at 1.78 to 1.82 Å (O–H···O 174°)", "F1": "2 H at 1.58 and 1.61 Å (bonded to other atoms) and 1 Zn at 2.03 Å", "F2": "1 H at 1.54 Å (bonded to another atom) and 1 Zn at 2.04 Å"}, "lowest_mixture_of_other_formulas": [{"formula": "H2O", "space_group": "R-3", "share_of_atoms": 0.8, "formation_energy_eV_per_atom": -1.067, "structure_is_from": "the Materials Project"}, {"formula": "ZnF2", "space_group": "P4_2/mnm", "share_of_atoms": 0.2, "formation_energy_eV_per_atom": -2.619, "structure_is_from": "the Materials Project"}], "energy_above_that_mixture_meV_per_atom": -14}, "measured": ["Measured: density 2.309 g/cm³.", "Measured: volume 8.39 Å³/atom (diffraction)."], "structure": {"cell": {"a": 12.634, "b": 5.197, "c": 7.335}, "sites": [["Zn", "4a", 0.1232, 0.1931, 0], ["O", "4a", 0.0297, 0.9511, 0.4932], ["O", "4a", 0.0935, 0.4548, 0.2076], ["O", "4a", 0.1565, 0.926, 0.7981], ["O", "4a", 0.2205, 0.3368, 0.5082], ["H", "4a", 0.0183, 0.481, 0.2424], ["H", "4a", 0.0752, 0.9449, 0.385], ["H", "4a", 0.0766, 0.9542, 0.5998], ["H", "4a", 0.1197, 0.6309, 0.1836], ["H", "4a", 0.138, 0.7442, 0.8221], ["H", "4a", 0.1751, 0.3657, 0.4019], ["H", "4a", 0.1764, 0.371, 0.6157], ["H", "4a", 0.2319, 0.926, 0.7588], ["F", "4a", 0.0997, 0.4509, 0.7964], ["F", "4a", 0.1516, 0.9296, 0.1994]], "relaxed_in": "r²SCAN+rVV10", "before_relaxation": {"source": "a calculated one from the Materials Project", "space_group": "Pca2_1", "cell": {"a": 12.7, "b": 5.347, "c": 7.59}, "sites": [["Zn", "4a", 0.1243, 0.2055, 0], ["O", "4a", 0.0328, 0.9166, 0.4949], ["O", "4a", 0.0934, 0.4721, 0.2031], ["O", "4a", 0.1571, 0.9303, 0.8041], ["O", "4a", 0.2167, 0.3361, 0.5088], ["H", "4a", 0.0175, 0.493, 0.2372], ["H", "4a", 0.0764, 0.9472, 0.3893], ["H", "4a", 0.0775, 0.9311, 0.6008], ["H", "4a", 0.1179, 0.6463, 0.1792], ["H", "4a", 0.1399, 0.7515, 0.8293], ["H", "4a", 0.1741, 0.3858, 0.406], ["H", "4a", 0.1747, 0.3691, 0.6162], ["H", "4a", 0.2333, 0.934, 0.7665], ["F", "4a", 0.1027, 0.4588, 0.7959], ["F", "4a", 0.1501, 0.9431, 0.2011]]}}, "notes_on_the_results": {"notes": ["The strongest bonds, judged by their lengths, form separate ZnO₄H₈F₂ groups, and the shortest contact between those is H–F at 1.54 Å. Between atoms other than H it is O–F at 2.53 Å.", "The relaxed crystal is itself among the listed phases, one from the Materials Project, and the Materials Project or the COD lists a sample in its space group.", "No moments survive from a start with parallel spins.", "The band gap is indirect, from a point near k = (0, 0, 0.43) to Γ. The least direct gap lies at Γ. Here k is in the reciprocal axes of the conventional cell."]}, "run_times": {"relaxation_and_ground_state": ["The learned potential PET-MAD, first guess at the structure, which DFT may not use (60 atoms): 26 s on 4 vCPUs (AMD EPYC).", "r²SCAN+rVV10 single point (60 atoms, 24 k-points, spin-polarised): 9 s on 16 vCPUs (AMD EPYC).", "r²SCAN+rVV10 relaxation, 2 runs (60 atoms): 24 s (24 k-points, 8 steps) and 27 s (105 k-points, 2 steps) on 16 vCPUs.", "r²SCAN+rVV10 single point with band energies, 3 runs (60 atoms, 24 k-points): from 6 s (bands at 8 k-points) to 25 s (bands at 60 k-points) on 16 vCPUs (AMD EPYC), summing to 39 s.", "Together these used 28 vCPU-minutes."]}}